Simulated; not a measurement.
{"formula": "HfFeZn2", "space_group": "Cmcm", "property": "electric field gradients and quadrupole couplings", "method": {"name": "r²SCAN", "program": "dft", "known_error": "In our tests on 74 crystals, none a known magnet or with a U, 83 quadrupole couplings lay typically 10% from the measured ones, but small ones can be far off, and in four salts with nearly degenerate d orbitals Fe's Mössbauer splittings were mostly 1.6 to 3 times too large."}, "notes": ["The gradients are for atoms at rest. Vzz is the tensor's principal value of largest size. A coupling is the size of eQVzz/h, for the isotope's tabulated quadrupole moment Q (Stone, IAEA, INDC(NDS)-0833, 2021).", "Spin–orbit coupling is left out, which can move the gradients at and beside Hf. In our tests it moved some heavy elements' by next to nothing, and Bi's in Bi₂Se₃ by over half.", "The gradients are those of the magnetic state, whose order, uneven filling of the orbitals or slight distortion can give a site a gradient or an asymmetry that the structure's symmetry forbids. Where it makes a site's atoms differ, the largest is given. An NQR line leaves out the hyperfine field of that order, which would split it.", "The remaining notes are on the crystal's structure and ground state.", "r²SCAN puts the magnetic metals Cr, Fe and Co too low in energy beside many of their compounds, so one that has been made can seem unstable, most of all where that element is among its competing phases.", "r²SCAN can give a metal moments that are too large, or that the real one lacks, and can choose the wrong order."], "caution": "Some of these results are doubtful; see the notes after them.", "values": {"sites": {"Hf": {"Vzz_1e21_V_per_m2": -6.9, "asymmetry": 0.64, "isotope": "177Hf", "quadrupole_coupling_size_MHz": 562, "highest_NQR_line_MHz": 115}, "Fe": {"Vzz_1e21_V_per_m2": 2.74, "asymmetry": 0.13}, "Zn": {"Vzz_1e21_V_per_m2": 3.26, "asymmetry": 0.15, "Vzz_axis": "at 81° to its shortest bond (to Zn)", "isotope": "67Zn", "quadrupole_coupling_size_MHz": 9.61, "highest_NQR_line_MHz": 2.87}}}, "structure": {"cell": {"a": 4.191, "b": 9.401, "c": 6.236}, "sites": [["Hf", "4c", 0, 0.0837, 0.25], ["Fe", "4c", 0, 0.793, 0.25], ["Zn", "8f", 0, 0.3727, 0.0549]], "relaxed_in": "r²SCAN", "starting_structure": "a guess, made by putting other elements into a known structure and scaling its cell"}, "ground_state": {"method": "r²SCAN", "program": "dft", "energy_above_hull_meV_per_atom": 177, "magnetic_order": "ferromagnetic", "kind_of_order_is_decided_in_this_method": false}, "notes_on_the_results": {"notes": ["Among the atoms of Zn, Vzz lies along 2 different directions.", "At Hf and Fe, a coarser mesh of k-points may change the gradient by up to a quarter, or by 0.04 × 10²¹ V/m² where it is small.", "The remaining notes are on the crystal's structure and ground state.", "The crystal's relaxation moved far from the starting structure.", "The magnetic order is undecided, since the lowest states are too close to rank with confidence."]}, "run_times": {"this_property": ["r²SCAN single point with electric field gradients, 2 runs (8 atoms, spin-polarised): 58 s (1,536 k-points) and 2.2 min (3,520 k-points) on 16 vCPUs (AMD EPYC)."]}}